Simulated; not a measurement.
{"formula": "BaTiO3", "space_group": "C2/c", "property": "relaxed structure and formation energy", "method": {"name": "r²SCAN", "program": "dft", "known_error": "On oxides and halides in our tests, it missed measured formation enthalpies by 0.07 eV per atom and volumes by 1% on average. Its competing phases and elements may have used any of our builds. Put on one zero, their energies agreed within 0.13 meV per atom in nine of ten, but about one magnetic run in fifty ended in another state."}, "notes": ["DFT took every step of the relaxation. No distortion of lower symmetry was looked for, except any that an order of spins or orbitals brings, so the crystal may be unstable against one.", "The hull is built from a list of measured and predicted phases of these elements, in the same method. Most of those were relaxed by a learned potential and then loosely by DFT, which in a few left the potential's cell as it was.", "In our tests the cohesive energies of 22 transition metals missed by 0.4 eV per atom on average, and a compound carries its elements' errors in proportion.", "A label such as Ti1 counts that element's sites, in the structure's order.", "The formation energy is relative to bcc Ba, ω-Ti (lower in r²SCAN than its usual form) and O₂ molecules.", "In a wide-gap oxide of Ti, V, Nb, Ta, Mo or W, the gap in r²SCAN is typically 0 to 15% below the measured edge of absorption, by our tests."], "caution": "Some of these results are doubtful; see the notes after them.", "structure": {"cell": {"a": 10.961, "b": 11.136, "c": 5.172, "beta": 91}, "sites": [["Ba", "8f", 0.2194, 0.115, 0.3095], ["Ti", "4e", 0, 0.4298, 0.25], ["Ti", "4e", 0, 0.7903, 0.25], ["O", "8f", 0.0644, 0.2905, 0.4689], ["O", "8f", 0.1084, 0.4695, 0.9721], ["O", "8f", 0.1294, 0.117, 0.8328]], "relaxed_in": "r²SCAN", "before_relaxation": {"source": "a calculated one from the Alexandria database", "space_group": "C2/c", "cell": {"a": 11.059, "b": 11.334, "c": 5.214, "beta": 90.8}, "sites": [["Ba", "8f", 0.2196, 0.1155, 0.3085], ["Ti", "4e", 0, 0.4296, 0.25], ["Ti", "4e", 0, 0.7927, 0.25], ["O", "8f", 0.0626, 0.2901, 0.4709], ["O", "8f", 0.1087, 0.4723, 0.9741], ["O", "8f", 0.1298, 0.1154, 0.8309]]}}, "values": {"formation_energy_eV_per_atom": -3.273, "energy_above_hull_meV_per_atom": 136, "cohesive_energy_eV_per_atom": 6.32, "band_gap_eV": 3.65, "gap_is_direct": false, "least_direct_gap_eV": 3.76, "density_g_per_cm3": 4.91, "volume_Å3_per_atom": 15.78, "magnetic_order": "none", "dimensions_of_bonding": 3, "is_polar": false, "nearest_neighbours_Å": {"Ti–O": 1.8, "Ba–O": 2.58}, "neighbours": {"Ba": "8 O (7 at 2.58 to 2.90 and 1 at 3.50 Å) and 1 Ti at 3.50 Å [1 more O at 3.93 Å]", "Ti1": "6 O (2 at 1.93, 2 at 1.99 and 2 at 2.04 Å)", "Ti2": "4 O (2 at 1.80 and 2 at 1.86 Å) [TiO₄ tetrahedron, angles 99 to 122°]", "O1": "2 Ti at 1.86 and 2.04 Å (132° apart) and 2 Ba at 2.73 and 2.82 Å", "O2": "2 Ti at 1.93 and 1.99 Å (101° apart) and 2 Ba at 2.58 and 2.72 Å", "O3": "1 Ti at 1.80 Å and 4 Ba (3 at 2.64 to 2.90 and 1 at 3.50 Å)"}, "shortest_distances_of_other_pairs_Å": {"Ti–Ti": 3.02, "Ba–Ba": 3.64}, "lowest_mixture_of_other_formulas": [{"formula": "Ba4Ti3O10", "space_group": "Fmm2", "share_of_atoms": 0.68, "formation_energy_eV_per_atom": -3.355, "structure_is_from": "the Materials Project"}, {"formula": "BaTi2O5", "space_group": "Pnma", "share_of_atoms": 0.32, "formation_energy_eV_per_atom": -3.394, "structure_is_from": "the Materials Project"}], "energy_above_that_mixture_meV_per_atom": 95}, "measured": ["Measured on BaTiO3 (tetragonal, P4mm): band gap 3.3 eV.", "Measured on BaTiO3 (P4mm): band gap 3.3 eV (n-type).", "Measured on BaTiO3 (P4mm): band gap 3.23 eV.", "Measured on BaTiO3 (perovskite, P4mm): density 6 g/cm³ (approximate).", "Measured on BaTiO3 (P4mm): density 5.9 g/cm³.", "Measured on BaTiO3 (tetragonal, P4mm): density 6.01 g/cm³ (single crystal).", "Measured on BaTiO3 (P4mm): formation enthalpy -1659.8 kJ/mol (298 K).", "Measured on BaTiO3 (P4mm): formation enthalpy -394.8 kcal/mol.", "Measured on BaTiO3 (tetragonal, P4mm): smallest direct gap 3.13 eV (single crystal, 298 K, from k^2 extrapolation, optical absorption edge).", "Measured on BaTiO3 (tetragonal, P4mm): smallest direct gap 3.05 eV (single crystal, 298 K, from k^2 extrapolation, optical absorption edge).", "Measured on BaTiO3 (R3m): volume 12.85 Å³/atom (diffraction).", "Measured on BaTiO3 (R3m): volume 12.84 Å³/atom (diffraction)."], "notes_on_the_results": {"notes": ["Through its 8 O, Ba shares faces with 3 Ba, edges with 1 Ba and 4 Ti, and corners with 4 Ba and 4 Ti. Through its 6 O, Ti1 shares edges with 4 Ba and 2 Ti, and corners with 4 Ba and 2 Ti (Ti–O–Ti 132°). Through its 4 O, Ti2 shares edges with 4 Ba, and corners with 4 Ba and 2 Ti (Ti–O–Ti 132°).", "Started from a learned potential's guess instead, DFT relaxes the crystal into another form, which isn't clearly lower.", "The crystal lies 136 meV per atom above another structure of this formula, a measured one (COD 9016624) in space group R3m. That structure has a formation energy of −3.408 eV per atom and 13.0 Å³ per atom, and is listed with 5 atoms in its primitive cell. On its own mesh of k-points, that structure's gap is 2.9 eV in r²SCAN.", "The BaTi₂O₅ in the mixture lies 4 meV per atom below a measured form, which is in space group C2 (COD 2013673).", "No moments survive from a start with parallel spins.", "The band gap is indirect, from the zone-boundary point k = (0, 1, 0) to a point near k = (0.33, 0.08, −0.3). The least direct gap lies at a point near k = (0, 0.69, 0). Here k is in the reciprocal axes of the conventional cell."]}, "run_times": {"relaxation_and_ground_state": ["The learned potential PET-MAD, first guess at the structure, which DFT may not use (20 atoms): 18 s on 4 vCPUs (AMD EPYC).", "r²SCAN single point, 2 runs (20 atoms, spin-polarised): 27 s (24 k-points) and 29 s (30 k-points) on 4 vCPUs (Intel Xeon).", "r²SCAN single point, 2 runs (20 atoms, 128 k-points): 8 to 13 s each on 16 vCPUs.", "r²SCAN relaxation, 3 runs (20 atoms): from 6 s (30 k-points, 6 steps) to 10 s (30 k-points, 4 steps) on 16 vCPUs, summing to 23 s.", "r²SCAN single point with band energies (20 atoms, 30 k-points, bands at 72 k-points): 9 s on 16 vCPUs (AMD EPYC).", "r²SCAN single point with band energies, 2 runs (20 atoms, 30 k-points): 8 s (bands at 15 k-points) and 15 s (bands at 24 k-points) on 4 vCPUs (AMD EPYC).", "Together these used 21 vCPU-minutes."]}}